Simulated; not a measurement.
{"series": "Reduction of Sn(IV) with only water's ligands, at a net charge of q, to Sn(II), with no proton", "what_changes": "the net charge q, by protons", "about": "These values are gathered from the members' own records, and the series may have further members that aren't given here. A pair of members is compared in the methods that have both. The methods disagree on it if two put it in opposite orders, each by more than any stated margin, and it's otherwise too close to tell if one is within that margin. Signs are counted likewise. A percentage is null where the mean size is within the margin. Agreement between methods doesn't show that they're right.", "quantities": [{"quantity": "standard potential against the hydrogen electrode, in V, with 12 outer waters", "methods_and_checks": ["Single points in def2-TZVPD and SMD water, with any CCSD(T) in a local approximation (DLPNO) and near its basis limit, on B3LYP-D4's structures and vibrations of the lowest forms that a learned potential proposed, at 25 °C. Any CCSD(T) has ωB97M-V's outer waters. All methods share their arrangements, which scatter by about 6 kJ/mol a solute, so small differences between members may be chance. Against 76 potentials that were measured, or follow from measured constants, ωB97M-V's values with 12 outer waters were 0.20 V off on average (34% of their mean size), with a mean error of +0.12. The other methods' average misses were: PBE0-D3(BJ) 0.19, r²SCAN-D4 0.31, CCSD(T) 0.08 (on 12). Between like-charged cases that differ only in the ion or the ligand, the 104 changes were off by 35% of their measured mean size, and 96% of the 83 of 0.2 V or more had the right sign. Within one oxidation state, the 46 changes were off by 14% of their measured mean size, and 100% of the 35 of 0.2 V or more had the right sign. The check of ωB97M-V, whose marks were 0.3 V, 50% and 85%, was passed."], "members": [{"member": "q = +4", "note": "[Sn(H₂O)₆]⁴⁺ + 2 e⁻ ⇌ [Sn(H₂O)₅]²⁺ + H₂O.", "ωB97M-V": 0.41, "PBE0-D3(BJ)": 0.49, "r²SCAN-D4": 0.35, "CCSD(T)": 0.37}, {"member": "q = +3", "note": "[Sn(OH)(H₂O)₅]³⁺ + 2 e⁻ ⇌ [Sn(OH)(H₂O)₃]⁺ + 2 H₂O.", "ωB97M-V": 0.17, "PBE0-D3(BJ)": 0.3, "r²SCAN-D4": 0.16, "CCSD(T)": 0.15}, {"member": "q = +2", "note": "[Sn(OH)₂(H₂O)₄]²⁺ + 2 e⁻ ⇌ [Sn(OH)₂(H₂O)] + 3 H₂O.", "ωB97M-V": -0.07, "PBE0-D3(BJ)": 0.09, "r²SCAN-D4": -0.06, "CCSD(T)": -0.08}, {"member": "q = +1", "note": "[Sn(OH)₃(H₂O)₃]⁺ + 2 e⁻ ⇌ [Sn(OH)₃]⁻ + 3 H₂O. Its record lists a doubt.", "ωB97M-V": -0.28, "PBE0-D3(BJ)": -0.09, "r²SCAN-D4": -0.23, "CCSD(T)": -0.3}], "agreement": {"margin": 0.05, "all methods": {"on_each_member's_sign": {"agree": 3, "disagree": 1}, "on_each_pair's_order": {"agree": 6, "disagree": 0}}, "PBE0-D3(BJ) against ωB97M-V": {"on_each_member's_sign": {"agree": 3, "disagree": 1}, "on_each_pair's_order": {"agree": 6, "disagree": 0}, "mean_difference": 0.14, "mean_absolute_difference_as_percent_of_the_mean_size": 60.2, "mean_absolute_difference_in_changes_between_members_as_percent_of_their_mean_size": 15.6}, "r²SCAN-D4 against ωB97M-V": {"on_each_member's_sign": {"agree": 4, "disagree": 0}, "on_each_pair's_order": {"agree": 6, "disagree": 0}, "mean_difference": -0.0025, "mean_absolute_difference_as_percent_of_the_mean_size": 14.0, "mean_absolute_difference_in_changes_between_members_as_percent_of_their_mean_size": 15.2}, "CCSD(T) against ωB97M-V": {"on_each_member's_sign": {"agree": 4, "disagree": 0}, "on_each_pair's_order": {"agree": 6, "disagree": 0}, "mean_difference": -0.0225, "mean_absolute_difference_as_percent_of_the_mean_size": 9.7, "mean_absolute_difference_in_changes_between_members_as_percent_of_their_mean_size": 3.9}}}, {"quantity": "standard potential against the hydrogen electrode, in V, with no outer waters", "methods_and_checks": ["Single points in def2-TZVPD and SMD water, with any CCSD(T) in a local approximation (DLPNO) and near its basis limit, on B3LYP-D4's structures and vibrations of the lowest forms that a learned potential proposed, at 25 °C. Each species' form was chosen by ωB97M-V, allowing for outer waters, and so needn't be its lowest without them, or in another method. Against 76 potentials that were measured, or follow from measured constants, ωB97M-V's values with no outer waters were 0.47 V off on average (83% of their mean size), with a mean error of +0.43. The other methods' average misses were: PBE0-D3(BJ) 0.36, r²SCAN-D4 0.27, LC-ωPBE-D3(BJ) 0.44, CCSD(T) 0.29 (on 12). Between like-charged cases that differ only in the ion or the ligand, the 104 changes were off by 29% of their measured mean size, and 99% of the 83 of 0.2 V or more had the right sign. Within one oxidation state, the 46 changes were off by 18% of their measured mean size, and 100% of the 35 of 0.2 V or more had the right sign. The check of ωB97M-V, whose marks were 0.3 V, 50% and 85%, was missed."], "members": [{"member": "q = +4", "note": "[Sn(H₂O)₆]⁴⁺ + 2 e⁻ ⇌ [Sn(H₂O)₅]²⁺ + H₂O.", "ωB97M-V": 1.49, "PBE0-D3(BJ)": 1.41, "r²SCAN-D4": 1.32, "LC-ωPBE-D3(BJ)": 1.18, "CCSD(T)": 1.35}, {"member": "q = +3", "note": "[Sn(OH)(H₂O)₅]³⁺ + 2 e⁻ ⇌ [Sn(OH)(H₂O)₃]⁺ + 2 H₂O.", "ωB97M-V": 1.04, "PBE0-D3(BJ)": 0.95, "r²SCAN-D4": 0.85, "LC-ωPBE-D3(BJ)": 0.77, "CCSD(T)": 0.92}, {"member": "q = +2", "note": "[Sn(OH)₂(H₂O)₄]²⁺ + 2 e⁻ ⇌ [Sn(OH)₂(H₂O)] + 3 H₂O.", "ωB97M-V": 0.56, "PBE0-D3(BJ)": 0.48, "r²SCAN-D4": 0.38, "LC-ωPBE-D3(BJ)": 0.33, "CCSD(T)": 0.45}, {"member": "q = +1", "note": "[Sn(OH)₃(H₂O)₃]⁺ + 2 e⁻ ⇌ [Sn(OH)₃]⁻ + 3 H₂O. Its record lists a doubt.", "ωB97M-V": 0.15, "PBE0-D3(BJ)": 0.06, "r²SCAN-D4": -0.03, "LC-ωPBE-D3(BJ)": -0.08, "CCSD(T)": 0.03}], "agreement": {"margin": 0.05, "all methods": {"on_each_member's_sign": {"agree": 3, "disagree": 1}, "on_each_pair's_order": {"agree": 6, "disagree": 0}}, "PBE0-D3(BJ) against ωB97M-V": {"on_each_member's_sign": {"agree": 4, "disagree": 0}, "on_each_pair's_order": {"agree": 6, "disagree": 0}, "mean_difference": -0.085, "mean_absolute_difference_as_percent_of_the_mean_size": 10.5, "mean_absolute_difference_in_changes_between_members_as_percent_of_their_mean_size": 0.9}, "r²SCAN-D4 against ωB97M-V": {"on_each_member's_sign": {"agree": 3, "disagree": 0, "too_close_to_tell": 1}, "on_each_pair's_order": {"agree": 6, "disagree": 0}, "mean_difference": -0.18, "mean_absolute_difference_as_percent_of_the_mean_size": 22.2, "mean_absolute_difference_in_changes_between_members_as_percent_of_their_mean_size": 1.3}, "LC-ωPBE-D3(BJ) against ωB97M-V": {"on_each_member's_sign": {"agree": 3, "disagree": 1}, "on_each_pair's_order": {"agree": 6, "disagree": 0}, "mean_difference": -0.26, "mean_absolute_difference_as_percent_of_the_mean_size": 32.1, "mean_absolute_difference_in_changes_between_members_as_percent_of_their_mean_size": 6.2}, "CCSD(T) against ωB97M-V": {"on_each_member's_sign": {"agree": 3, "disagree": 0, "too_close_to_tell": 1}, "on_each_pair's_order": {"agree": 6, "disagree": 0}, "mean_difference": -0.122, "mean_absolute_difference_as_percent_of_the_mean_size": 15.1, "mean_absolute_difference_in_changes_between_members_as_percent_of_their_mean_size": 2.0}}}]}